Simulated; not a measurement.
{"formula": "K3AlP2", "space_group": "P-1", "property": "point defect", "of": {"defect": "Ni on Al's site", "site": ["Al", "2i", 0.3491, 0.2213, 0.5748]}, "method": {"name": "r²SCAN+rVV10 supercell at one k-point, searched from several starting structures in PBEsol, corrected for its size, and set against HSE06's band edges", "program": "VASP 6.6.1, with our DFT code for the band edges and the permittivity, and pydefect 0.10.1 for the correction", "known_error": "Twenty-nine levels of Ti to Cu, nearly all in tetrahedral semiconductors, were 0.2 eV from measured ones on average, but both in gaps of over 3.5 eV were 0.8 too high; formation energies were 0.5 eV off for Schottky and Frenkel pairs, nearly all in halides, and a like calculation of neutral oxygen vacancies was 0.8 eV off."}, "notes": ["Charges from +1 to −3 were calculated, in a supercell of 96 atoms whose images lie 12.3 Å apart. There, at one mean-value k-point, away from Γ, VASP relaxed 30 defect structures with PBEsol, and then, with r²SCAN+rVV10, the best at each charge that the defect held. A relaxation stops, often at its first step in the second functional, once it is predicted to gain under 4 meV more in the first or 8 meV in the second, and that gain is counted. One that runs out of steps may have up to 50 meV left. The size correction (after Kumagai and Oba) uses a static permittivity of 8.7 to 13.0 by axis. Of three sites it is on the one that is lowest at a charge of −1, by 1.28 and 1.28 eV in PBEsol. Its other charges were started only there, and on another site its levels may differ. Of the four sites that Al has, only three were calculated."], "caution": "Some of these results are doubtful; see the notes after them.", "structure": {"cell": {"a": 8.789, "b": 11.744, "c": 15.141, "alpha": 72.58, "beta": 73.25, "gamma": 71.86}, "sites": [["K", "2i", 0.0134, 0.3792, 0.0851], ["K", "2i", 0.0092, 0.425, 0.6597], ["K", "2i", 0.0367, 0.0813, 0.2432], ["K", "2i", 0.1552, 0.0842, 0.807], ["K", "2i", 0.1785, 0.9197, 0.4719], ["K", "2i", 0.2809, 0.2485, 0.8818], ["K", "2i", 0.31, 0.7624, 0.1821], ["K", "2i", 0.3222, 0.398, 0.194], ["K", "2i", 0.326, 0.6217, 0.482], ["K", "2i", 0.3371, 0.573, 0.7448], ["K", "2i", 0.4642, 0.9004, 0.6504], ["K", "2i", 0.4796, 0.1075, 0.0874], ["Al", "2i", 0.0927, 0.8574, 0.9912], ["Al", "2i", 0.1399, 0.2669, 0.4462], ["Al", "2i", 0.3434, 0.6114, 0.9904], ["Al", "2i", 0.3491, 0.2213, 0.5748], ["P", "2i", 0.0126, 0.7072, 0.6568], ["P", "2i", 0.0911, 0.6615, 0.1056], ["P", "2i", 0.1363, 0.1286, 0.5918], ["P", "2i", 0.1722, 0.0128, 0.0377], ["P", "2i", 0.2805, 0.7803, 0.8576], ["P", "2i", 0.3422, 0.3688, 0.4307], ["P", "2i", 0.406, 0.4092, 0.9604], ["P", "2i", 0.4954, 0.828, 0.318]], "relaxed_in": "r²SCAN+rVV10", "starting_structure": "a measured one from the Crystallography Open Database"}, "values": {"host_band_gap_eV": 1.41, "stable_charges": [0, -1], "further_charges_may_be_stable": true, "transition_levels": [{"charges": "0/-1", "above_valence_band_eV": 0.5, "below_conduction_band_eV": 0.91}], "formation_energy_with_fermi_level_at_valence_band_top_eV": {"+1": 1.24, "0": 1.18, "-1": 1.67, "-2": 3.17, "-3": 5.12}, "formation_energy_with_fermi_level_in_mid_gap_eV": 0.97, "growth_for_these_energies": {"favours_the_defect": "most", "chemical_potentials_from_elements_at_0_K_eV": {"Ni": -0.32, "Al": -1.05}, "in_equilibrium_with": ["solid K₆AlP₃ (structure by analogy)", "solid Ni₅AlP (structure by analogy)", "solid K₂NiP₂ from the Materials Project"]}, "unpaired_electrons": {"0": null, "-1": 2}, "capture_of_a_carrier": {"charge_before": 0, "captures": "electron", "zero_phonon_line_eV": 0.91, "relaxation_energy_eV": 0.4, "mean_phonon_energy_meV": 32, "huang_rhys_factor": 12.7, "classical_barrier_to_nonradiative_capture_eV": 0.16, "emission_peak_if_radiative_eV": 0.51, "emission_width_at_300_K_eV": 0.36}}, "ground_state": {"method": "r²SCAN+rVV10", "program": "our DFT code", "energy_above_hull_meV_per_atom": 0, "magnetic_order": "none"}, "notes_on_the_results": {"notes": ["Aligned by the mean electrostatic potential, HSE06's valence-band top lies 0.29 eV below r²SCAN+rVV10's, and its conduction-band bottom 0.11 eV above r²SCAN+rVV10's, whose gap is 1.01 eV with the supercell's settings. Unless it is said below, a deep level stays put while those edges move, so its depth changes by that edge's shift.", "No positive state was found to be stable in the gap (though the crossing (+1/0) lies only 0.07 eV inside the valence band).", "At a charge of −1, with two unpaired electrons and 71% of the atoms' spin on one Ni, it has 3 P at 2.18 to 2.33 Å, where Al had 3 P at 2.25 to 2.36 Å. At a charge of 0, with one unpaired electron and 74% of the atoms' spin on one Ni, it has 3 P at 2.10 to 2.25 Å, where Al had 3 P at 2.25 to 2.36 Å.", "At a charge of 0 the defect can capture an electron from the conduction-band bottom, which frees 0.91 eV. The atoms then move, by 3.4 amu^½ Å in mass-weighted distance, and give 0.40 eV to phonons, so the emission peaks at 0.51 eV. Of that relaxation, 0.13 eV is the correction for the cell's size, mostly for the ions' polarisation beyond it. The motion and its forces are only those within the cell. By the forces that set off that motion, the phonons' mean energy is 32 meV, and so the Huang–Rhys factor is 13. That makes the band 0.26 eV wide at half its height in the cold, and 0.36 eV at 300 K. The two states' parabolas cross 0.16 eV up, which is the classical barrier to capture without light. Any error in HSE06's gap passes into these energies. Stiff modes rule the phonons' mean energy, so the Huang–Rhys factor is a lower bound. This isn't the light of a transition within Ni's own d or f shells, which wasn't calculated. In our tests in GaN, this method's emission peaks were 0.15 to 0.9 eV too low.", "Where Ni has a partly filled d or f shell, its levels are less sure, since r²SCAN misplaces such a shell. The spin isn't settled, since with three unpaired electrons the charge of 0 lies only about 0.01 eV higher than with one. At a charge of +1 a state with two unpaired electrons lay lowest in PBEsol, but had some of its charge in a band. So the one that was kept, with no unpaired electrons, may be an excited state, and that charge more stable than it seems.", "At a charge of −3, where it isn't stable, the last carriers may be the band's own, which only so small a cell holds near the defect. Only the nearest neighbours are listed, so longer bonds may be left out.", "The remaining notes are on the crystal's structure and ground state.", "An estimate puts this formula's other structure higher. It rests on a stored DFT result in our DFT code's r²SCAN, shifted by a fit to the scale of our DFT code's r²SCAN+rVV10. Only the shift depends on a structure that a learned potential relaxed.", "At its size, the gap in r²SCAN+rVV10 is typically 20 to 40% too narrow, by our tests, and can be under half the real one."]}, "run_times": {"this_property": ["Our DFT code, r²SCAN single point, 2 runs (48 atoms): 13 s (8 k-points) and 27 s (32 k-points) on 16 vCPUs (AMD EPYC).", "Our DFT code, r²SCAN single point with band energies, 3 runs (48 atoms): from 16 s (8 k-points, bands at 7 k-points) to 35 s (8 k-points, bands at 40 k-points) on 16 vCPUs, summing to 72 s.", "Our DFT code, HSE06 single point (48 atoms, 4 k-points): 3.8 min on 32 vCPUs (Intel Xeon).", "Our DFT code, r²SCAN DFPT Γ-point phonons, permittivity and Born charges with their ground state (48 atoms, 18 k-points, further k-points of its own for the field's response): 13 min on 16 vCPUs (Intel Xeon).", "pydefect, finite-size charge corrections, 34 runs: 2 to 3 s each on 4 vCPUs, summing to 70 s.", "Its runs, timed or not, include those on the perfect crystal, and any on an element, but not those behind its hull of competing phases."]}}